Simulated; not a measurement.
{"formula": "Ti2MoSi2", "space_group": "P4/mbm", "property": "electric field gradients and quadrupole couplings", "method": {"name": "r²SCAN", "program": "dft", "known_error": "In our tests on 74 crystals, 83 quadrupole couplings of various elements lay typically 10% from the measured ones, and within 25% four times in five, though small ones can be far off."}, "notes": ["The gradients are for atoms at rest. Vzz is the tensor's principal value of largest size. A coupling is the size of eQVzz/h, for the isotope's tabulated quadrupole moment Q (Stone, IAEA, INDC(NDS)-0833, 2021)."], "caution": "Some of these results are doubtful; see the notes after them.", "structure": {"cell": {"a": 6.514, "c": 3.474}, "sites": [["Ti", "4g", 0.1722, 0.6722, 0], ["Mo", "2b", 0, 0, 0.5], ["Si", "4h", 0.3716, 0.8716, 0.5]], "relaxed_in": "r²SCAN", "starting_structure": "a calculated one from the Alexandria database"}, "values": {"sites": {"Ti": {"Vzz_1e21_V_per_m2": -1.57, "asymmetry": 0.64, "Vzz_axis": "at right angles to c", "isotope": "49Ti", "quadrupole_coupling_size_MHz": 9.37, "highest_NQR_line_MHz": 1.92}, "Mo": {"Vzz_1e21_V_per_m2": 2.98, "asymmetry": 0.0, "isotope": "95Mo", "quadrupole_coupling_size_MHz": 1.58, "highest_NQR_line_MHz": 0.475}, "Si": {"Vzz_1e21_V_per_m2": -1.9, "asymmetry": 0.63}}}, "ground_state": {"method": "r²SCAN", "program": "dft", "energy_above_hull_meV_per_atom": 0, "magnetic_order": "none"}, "notes_on_the_results": {"notes": ["At Mo and Si, a coarser mesh of k-points may change the gradient by up to a quarter, or by 0.04 × 10²¹ V/m² where it is small."]}, "run_times": {"this_property": ["r²SCAN single point with electric field gradients (10 atoms, 2,592 k-points): 10 s on 16 vCPUs (AMD EPYC).", "r²SCAN single point with electric field gradients (10 atoms, 1,200 k-points): 22 s on 4 vCPUs (AMD EPYC).", "Together these used 4.1 vCPU-minutes."]}}